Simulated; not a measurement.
{"title": "The residual resistivity of RuAl (CsCl type) with F on sites of Ru, 11.8 for each 100 of all its sites, which is 24% of its Ru sites", "composition, at.%": {"Ru": 38.2, "Al": 50.0, "F": 11.8}, "the perfect crystal": "RuAl (CsCl type), Pm-3m (221)", "series": ["The residual resistivity of RuAl (CsCl type) with F on sites of Ru", "The residual resistivity of RuAl (CsCl type) with defects, about 12 for each 100 of all the crystal's sites", "The residual resistivity of aluminides with F on sites of the other element, about 12 for each 100 of all the crystal's sites"], "method": "The Kubo–Greenwood formula, summed by our own script on the levels and velocities of plane-wave PAW DFT in VASP 6.6.1, in r²SCAN, PBEsol and LDA, all on structures that PBEsol relaxed at 520 eV on 2×2×2 k-points. Each method has one self-consistent run on each cell, on 8 other inequivalent k-points, at 400 eV, with a Gaussian smearing of 0.1 eV and the PBE PAW datasets F, Al and Ru. The runs have no spin, and no moments were tried. A periodic cell conducts perfectly by itself, so each one's conductivity, as a mean over directions, was summed with an added scattering rate η of 0.1 to 0.5 eV (a Lorentzian's half width), and fitted to 1/(ρ + aη) + cη. The result is the cells' mean ρ, and the extrapolation is our own. The atoms are at rest, so it leaves out phonons, as well as grain boundaries, surfaces, spin–orbit coupling and localisation beyond the cell.", "structures found by": "Three supercells of different shapes each had 106 Ru and 106 Al sites. In each, 25 random Ru atoms were replaced by F. Each cell was shaken and relaxed on the learned potential PET-MAD, and PBEsol then relaxed its atoms and its cell. The disorder is frozen in, and wasn't annealed. We didn't calculate whether the crystal would hold so much, or would hold it in this form, so a real film may instead have other defects, clusters or a second phase.", "our tests": "We compared about 680 of our results with about 3 defects for each 100 sites, in PBEsol, with the dilute limit by another method and program, which they needn't match exactly. In hosts with ample carriers, about 530 defects with no spin gave a median of 0.99 times that limit, with four fifths between 0.78 and 1.22 times, and all between 0.3 and 2.5. Another 70 weak scatterers, whose limit is under 5 µΩ·cm, gave 0.8 to 2.3 times, and 34 that were run with spin 0.2 to 1.9. In semimetals and other hosts with few carriers, 46 gave 0.1 to 3.3 times. That leaves out the cases that we call unresolved and ten whose guests lay in another place, and no larger amount was compared. The functionals share these errors, so their spread is no bound on them.", "lab check": "This method narrowly passed its lab check on crystals. r²SCAN (or PBEsol, for three with moments) was off by a factor of 1.32 on average, where our limit for passing is 1.35, against the measured residual resistivities of 21 crystals with 2 to 26% of vacancies or solutes. It gave 0.6 to 1.3 times the measured value, but 3.5 times for one nitride whose perfect crystal is unstable. It put in the right order all ten pairs that differ only in amount, and whose measured values differ by over 20%. None had interstitials or exchanged atoms, and none was of NiAl, TiN, Ru, Mo, Rh or Ir.", "doubts": ["Some of these results are doubtful; see the notes after them."], "results": {"r²SCAN": {"the residual resistivity, in µΩ·cm": 158, "the same from each cell alone, µΩ·cm": [146, 169, 159], "the same from η of 0.2 to 0.6 eV, µΩ·cm": 160, "the same for the perfect crystal, which should give zero, µΩ·cm": 0.2, "states at the Fermi level, per eV and atom": 0.57, "the perfect crystal's states there": 0.78}, "PBEsol": {"the residual resistivity, in µΩ·cm": 147, "the same from each cell alone, µΩ·cm": [136, 157, 147], "the same from η of 0.2 to 0.6 eV, µΩ·cm": 148, "the same for the perfect crystal, which should give zero, µΩ·cm": 0.2, "states at the Fermi level, per eV and atom": 0.63, "the perfect crystal's states there": 0.81}, "LDA": {"the residual resistivity, in µΩ·cm": 146, "the same from each cell alone, µΩ·cm": [135, 156, 145], "the same from η of 0.2 to 0.6 eV, µΩ·cm": 147, "the same for the perfect crystal, which should give zero, µΩ·cm": 0.2, "states at the Fermi level, per eV and atom": 0.63, "the perfect crystal's states there": 0.81}}, "the methods' range, as % of their mean": 8, "the resistivity over the number of defects for each 100 of all the sites, µΩ·cm": {"r²SCAN": 13, "PBEsol": 12, "LDA": 12}, "the relaxed cells, in PBEsol": {"density, g/cm³": 6.67, "the perfect crystal's density, g/cm³": 8.06, "swelling over the perfect crystal with as many sites, % by volume (unsure by 0.5 points or more)": 2.6, "the largest principal strain of any cell against the perfect crystal, at equal volumes, % (unsure by up to 2 points)": 0.5, "rms move of the atoms from their sites, Å": 0.53, "shortest and typical distance from an atom of the first element to the nearest of the second, Å": {"F–F": [2.26, 2.36], "F–Ru": [2.19, 2.43], "F–Al": [1.78, 1.88], "Ru–Ru": [2.33, 2.91], "Ru–Al": [2.4, 2.51], "Al–Al": [2.65, 2.87]}}, "the first cell": {"vectors, Å": [[-0.019, -11.973, 5.959], [2.98, -6.038, -12.03], [15.039, 3.043, 3.031]], "atoms, Å": [["F", 3.02, -14.46, -3.93], ["F", 3.06, -12.49, -5.09], ["F", 3.51, -9.01, -9.85], ["F", 2.18, -5.96, -5.2], ["F", 2.94, -4.59, -3.41], ["F", 2.58, -2.13, -3.15], ["F", 6.9, -11.79, 2.68], ["F", 6.56, -7.69, -5.98], ["F", 6.88, -9.35, 6.09], ["F", 4.37, -6.76, -5.98], ["F", 6.0, -5.06, 2.5], ["F", 6.81, -5.1, -6.01], ["F", 5.99, -3.92, 0.52], ["F", 8.15, -11.58, -3.0], ["F", 7.61, -2.93, -5.83], ["F", 10.6, -5.75, 6.03], ["F", 14.95, -10.21, -4.81], ["F", 11.96, -1.4, 1.46], ["F", 11.95, -3.68, 2.15], ["F", 12.06, -0.84, -0.81], ["F", 14.94, -12.55, -4.12], ["F", 11.99, -4.1, 4.67], ["F", 14.1, -5.17, -2.93], ["F", 15.07, -3.32, -4.35], ["F", 16.4, -4.86, -3.07], ["Al", 4.68, -10.53, -7.45], ["Al", 4.56, -16.56, -4.65], ["Al", 4.58, -13.5, -4.57], ["Al", 4.58, -13.55, -1.5], ["Al", 4.69, -10.41, -4.6], ["Al", 4.48, -10.42, -1.51], ["Al", 4.48, -10.45, 1.41], ["Al", 4.53, -10.44, 4.46], ["Al", 4.31, -7.6, -7.64], ["Al", 4.55, -7.46, -4.32], ["Al", 4.4, -7.52, -1.57], ["Al", 4.43, -7.5, 1.47], ["Al", 4.54, -7.53, 4.44], ["Al", 4.4, -4.38, -7.67], ["Al", 4.52, -4.3, -4.44], ["Al", 4.42, -4.46, -1.53], ["Al", 4.41, -4.52, 1.49], ["Al", 7.44, -10.45, -7.48], ["Al", 4.65, -13.48, 1.39], ["Al", 4.59, -1.53, -1.48], ["Al", 4.48, -1.45, 1.48], ["Al", 7.42, -16.55, -4.6], ["Al", 7.57, -13.65, -4.61], ["Al", 7.52, -13.62, -1.42], ["Al", 7.49, -10.45, -4.49], ["Al", 7.52, -10.41, -1.51], ["Al", 7.52, -10.39, 1.43], ["Al", 7.39, -10.45, 4.44], ["Al", 7.46, -7.45, -7.56], ["Al", 7.52, -7.49, -4.4], ["Al", 7.56, -7.51, -1.53], ["Al", 7.56, -7.48, 1.46], ["Al", 7.5, -7.33, 4.46], ["Al", 10.45, -13.37, -4.52], ["Al", 7.42, -4.59, -7.7], ["Al", 7.53, -4.44, -4.39], ["Al", 7.59, -4.52, -1.51], ["Al", 7.58, -4.53, 1.49], ["Al", 10.54, -10.6, -7.45], ["Al", 7.46, -13.48, 1.47], ["Al", 7.48, -1.52, -1.42], ["Al", 7.47, -1.44, 1.53], ["Al", 10.49, -7.4, -7.51], ["Al", 10.49, -4.52, -10.43], ["Al", 10.41, -13.49, -1.46], ["Al", 10.5, -10.54, -4.48], ["Al", 10.56, -10.42, -1.49], ["Al", 10.54, -10.42, 1.49], ["Al", 10.48, -10.43, 4.44], ["Al", 10.52, -7.45, -4.47], ["Al", 10.52, -7.47, -1.51], ["Al", 10.48, -7.56, 1.44], ["Al", 10.52, -7.57, 4.45], ["Al", 13.38, -13.49, -4.54], ["Al", 10.5, -4.48, -7.48], ["Al", 10.44, -4.47, -4.54], ["Al", 10.5, -4.47, -1.45], ["Al", 10.44, -4.48, 1.44], ["Al", 10.23, -4.48, 4.61], ["Al", 10.47, -1.48, -4.54], ["Al", 10.45, -1.5, -1.45], ["Al", 10.17, -1.45, 1.54], ["Al", 13.34, -7.54, -7.56], ["Al", 10.43, 1.5, 1.52], ["Al", 13.48, -13.53, -1.49], ["Al", 13.17, -10.53, -4.58], ["Al", 13.47, -10.48, -1.53], ["Al", 13.51, -10.44, 1.49], ["Al", 13.57, -10.45, 4.41], ["Al", 13.45, -7.49, -4.55], ["Al", 13.5, -7.48, -1.47], ["Al", 13.57, -7.53, 1.45], ["Al", 13.53, -7.47, 4.53], ["Al", 13.5, -7.47, 7.39], ["Al", 13.4, -4.43, -7.5], ["Al", 13.56, -4.46, -4.6], ["Al", 13.37, -4.32, -1.36], ["Al", 13.56, -4.47, 1.6], ["Al", 13.76, -4.46, 4.58], ["Al", 16.75, -10.38, -4.46], ["Al", 13.53, -1.49, -4.49], ["Al", 13.65, -1.59, -1.61], ["Al", 13.75, -1.47, 1.57], ["Al", 13.54, -1.55, 4.49], ["Al", 13.54, 1.54, 1.52], ["Al", 16.44, -4.39, -7.53], ["Al", 16.29, -13.52, -1.55], ["Al", 16.39, -10.58, -1.63], ["Al", 16.5, -10.37, 1.46], ["Al", 1.44, -13.45, 1.39], ["Al", 16.45, -7.51, -4.62], ["Al", 16.4, -7.41, -1.45], ["Al", 1.47, -10.48, -1.52], ["Al", 1.5, -10.5, 1.43], ["Al", 1.51, -10.55, 4.41], ["Al", 16.48, -4.51, -4.88], ["Al", 16.54, -4.39, -1.28], ["Al", 1.53, -7.5, -1.51], ["Al", 1.55, -7.54, 1.49], ["Al", 4.57, -13.56, -7.59], ["Al", 16.64, -1.36, -4.69], ["Al", 1.37, -4.51, -4.48], ["Al", 1.47, -4.52, -1.47], ["Al", 1.56, -4.52, 1.47], ["Al", 1.45, -1.48, -1.49], ["Al", 4.51, -7.46, -10.66], ["Ru", 3.05, -12.0, -8.99], ["Ru", 17.91, -14.92, -3.01], ["Ru", 2.96, -15.14, -6.17], ["Ru", 3.03, -11.89, -2.91], ["Ru", 3.07, -12.05, -0.04], ["Ru", 3.04, -11.92, 2.91], ["Ru", 3.04, -9.38, -6.12], ["Ru", 2.99, -9.02, -3.17], ["Ru", 2.97, -8.98, -0.06], ["Ru", 3.06, -9.04, 2.97], ["Ru", 2.98, -5.98, -9.11], ["Ru", 3.06, -5.97, -0.02], ["Ru", 2.98, -5.98, 3.04], ["Ru", 3.03, -3.0, -6.12], ["Ru", 2.94, -3.0, -0.03], ["Ru", 3.06, -0.03, -0.12], ["Ru", 5.9, -15.02, -6.06], ["Ru", 6.06, -14.99, -3.08], ["Ru", 6.18, -12.07, -6.01], ["Ru", 5.85, -12.03, -3.05], ["Ru", 6.06, -11.93, -0.15], ["Ru", 6.1, -9.0, -9.04], ["Ru", 6.03, -8.98, -2.98], ["Ru", 5.99, -8.94, 0.02], ["Ru", 6.0, -8.89, 2.94], ["Ru", 5.86, -6.08, -9.04], ["Ru", 5.98, -5.92, -2.95], ["Ru", 5.99, -6.17, -0.14], ["Ru", 6.03, -3.0, -2.92], ["Ru", 5.98, -2.84, 3.17], ["Ru", 5.98, -0.04, 0.01], ["Ru", 8.96, -14.99, -2.99], ["Ru", 8.97, -11.99, -6.06], ["Ru", 8.98, -11.94, 0.03], ["Ru", 9.15, -11.96, 2.97], ["Ru", 9.08, -9.1, -5.98], ["Ru", 9.05, -8.93, -3.02], ["Ru", 9.04, -8.99, -0.06], ["Ru", 8.91, -8.96, 3.03], ["Ru", 9.06, -8.92, 5.98], ["Ru", 8.96, -5.99, -9.02], ["Ru", 9.08, -6.01, -6.01], ["Ru", 9.04, -5.96, -3.05], ["Ru", 8.97, -5.97, -0.01], ["Ru", 9.14, -5.98, 2.98], ["Ru", 8.99, -2.94, -2.93], ["Ru", 9.01, -2.97, 0.02], ["Ru", 8.84, -3.01, 3.01], ["Ru", 8.91, 0.07, -0.03], ["Ru", 11.9, -14.89, -3.04], ["Ru", 11.93, -11.98, -2.97], ["Ru", 11.98, -11.98, -0.03], ["Ru", 12.02, -12.0, 2.9], ["Ru", 11.9, -8.92, -6.02], ["Ru", 12.05, -8.96, -3.02], ["Ru", 12.03, -8.98, -0.01], ["Ru", 12.04, -8.97, 3.0], ["Ru", 11.97, -9.04, 5.98], ["Ru", 11.97, -5.97, -9.0], ["Ru", 12.02, -5.95, -5.97], ["Ru", 11.91, -5.91, -2.97], ["Ru", 12.04, -6.01, 0.0], ["Ru", 11.99, -6.17, 2.9], ["Ru", 12.0, -2.98, -5.95], ["Ru", 11.89, -2.98, -3.11], ["Ru", 11.99, 0.1, 3.25], ["Ru", 14.92, -15.05, -3.12], ["Ru", 14.94, -11.97, -0.04], ["Ru", 15.11, -11.98, 2.92], ["Ru", 15.0, -8.87, -2.95], ["Ru", 15.08, -9.0, -0.07], ["Ru", 15.02, -8.92, 2.98], ["Ru", 15.01, -8.98, 5.97], ["Ru", 14.95, -6.11, -6.11], ["Ru", 14.98, -5.9, 0.05], ["Ru", 14.98, -5.98, 3.03], ["Ru", 15.04, -5.97, 6.05], ["Ru", 14.95, -3.0, 0.08], ["Ru", 15.09, -2.95, 3.08], ["Ru", 14.97, 0.02, 0.02], ["Ru", 14.99, 0.08, 2.97]]}, "notes_on_the_results": {"doubts": ["In the relaxation up to 12% of a cell's atoms on sites moved by over 0.6 Å, so the lattice has partly rebuilt itself, and the name says only how it began."]}, "run_times": ["relaxations with the learned potential PET-MAD, and not DFT, 4 runs (212 atoms): 30 to 561 s each on 4 vCPUs (AMD EPYC, Intel Xeon).", "PBEsol relaxation, in VASP, 13 runs (212 atoms): 862 to 7,807 s each on 32 vCPUs (AMD EPYC, Intel Xeon).", "r²SCAN single point with optical matrix elements, in VASP, 6 runs (212 atoms): 1,491 to 3,320 s each on 32 vCPUs (AMD EPYC).", "PBEsol single point with optical matrix elements, in VASP, 6 runs (212 atoms): 1,278 to 2,327 s each on 32 vCPUs (AMD EPYC, Intel Xeon).", "LDA single point with optical matrix elements, in VASP, 6 runs (212 atoms): 1,109 to 2,390 s each on 32 vCPUs (AMD EPYC)."]}